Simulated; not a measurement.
{"formula": "Cs4PoO4", "space_group": "P-1", "property": "spin–orbit splittings at the band edges", "method": {"name": "r²SCAN with spin–orbit coupling", "program": "dft", "known_error": "In our tests on 11 semiconductors with no atom heavier than tellurium, r²SCAN's split-off energies were typically 5% under the measured ones (in Carrier and Wei, arXiv:cond-mat/0403409), while its gaps are usually too narrow, and its spin splittings have had only one test against measurement (Sakano et al., arXiv:1205.3005)."}, "notes": ["The bands, and so the gap, were made self-consistent with spin–orbit coupling, with no atom moved.", "The crystal has an inversion, which with time reversal keeps every level twofold, so no band's spins are split.", "Coordinates of k are in the reciprocal axes of the conventional cell.", "The remaining notes are on the crystal's structure and ground state.", "Nearly all the compounds of Po from which the hull is built are copies of like elements' compounds, so a missing competing phase is likelier than usual."], "caution": "The crystal's structure or ground state is in some doubt; see the notes after the results.", "values": {"r²SCAN_gap_without_the_coupling_eV": 2.57, "r²SCAN_gap_with_the_coupling_eV": 2.48, "valence_top_at": "near k = (0.13, 0.54, 0.21)", "conduction_bottom_at": "zone-boundary point k = (0.5, 0.5, 0)", "valence_spin_splitting_meV": 0, "valence_spin_splitting_coefficient_α_eV_Å": 0, "conduction_spin_splitting_meV": 0, "conduction_spin_splitting_coefficient_α_eV_Å": 0}, "structure": {"cell": {"a": 7.279, "b": 7.276, "c": 10.476, "alpha": 74.53, "beta": 71.29, "gamma": 63.75}, "sites": [["Cs", "2i", 0.0226, 0.2139, 0.0467], ["Cs", "2i", 0.0773, 0.2546, 0.666], ["Cs", "2i", 0.2526, 0.7242, 0.5532], ["Cs", "2i", 0.4769, 0.6703, 0.1283], ["Po", "2i", 0.3634, 0.184, 0.2789], ["O", "2i", 0.1705, 0.0166, 0.2968], ["O", "2i", 0.2027, 0.4187, 0.1518], ["O", "2i", 0.3194, 0.4049, 0.398], ["O", "2i", 0.352, 0.89, 0.8688]], "relaxed_in": "r²SCAN+rVV10", "starting_structure": "a guess, made by putting other elements into another crystal's structure, with its cell estimated from like compounds, by learned potentials and a fit to DFT's volumes"}, "ground_state": {"method": "r²SCAN+rVV10", "program": "dft", "energy_above_hull_meV_per_atom": 0, "magnetic_order": "none"}, "notes_on_the_results": {"notes": ["Without the coupling, neither edge is a threefold level that lies clear of the other bands, so no split-off energy is given.", "The remaining notes are on the crystal's structure and ground state.", "Spin–orbit coupling narrows the gap in r²SCAN+rVV10 little, if at all. In our tests on such compounds of Pb, Bi or Po, that gap was typically 20 to 30% narrower than HSE06's, which may itself be too wide."]}, "run_times": {"this_property": ["r²SCAN single point (18 atoms, 24 k-points): 17 s on 4 vCPUs (Intel Xeon).", "r²SCAN single point (18 atoms, 90 k-points): 17 s on 16 vCPUs (Intel Xeon).", "r²SCAN single point with band energies, 3 runs (18 atoms, 24 k-points): from 15 s (bands at 45 k-points) to 25 s (bands at 92 k-points) on 16 vCPUs (Intel Xeon), summing to 55 s.", "r²SCAN+SOC single point with band energies (18 atoms, 24 k-points, with a search for the band edges over many further k-points): 27 min on 16 vCPUs (Intel Xeon).", "Together these used 7.6 vCPU-hours."]}}